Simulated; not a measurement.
{"formula": "Au2P3", "space_group": "C2/m", "property": "Bader charges", "method": {"name": "r²SCAN, with Bader's analysis of the density", "program": "our DFT code", "known_error": "In our tests on over 100 crystals, our DFT code's and VASP's mean charges of an element differed by 0.01 e in the median, and by about 0.3 e at most, in perchlorates, where our DFT code's match a calculation with all the electrons."}, "notes": ["A Bader charge is not an oxidation state: in a salt it's usually smaller, and in an alloy it also counts how the atoms share the space.", "Our own script averages the atoms' charges, and gives any maximum of the density on a bond between two like atoms of a non-metal or metalloid to those atoms.", "Electrons between the atoms, as in an electride, count as an atom's unless the density has a maximum there.", "The values leave out spin–orbit coupling."], "caution": "The crystal's structure or ground state is in some doubt; see the notes after the results.", "structure": {"cell": {"a": 5.892, "b": 14.452, "c": 4.735, "beta": 107.67}, "sites": [["Au", "4e", 0.25, 0.25, 0], ["Au", "4h", 0, 0.1098, 0.5], ["P", "4i", 0.3181, 0, 0.0327], ["P", "8j", 0.1713, 0.378, 0.6789]], "relaxed_in": "r²SCAN", "starting_structure": "a measured one from the Crystallography Open Database"}, "values": {"mean_charges_e": {"Au": -0.07, "P": 0.05}, "mean_basin_volumes_Å3": {"Au": 22.3, "P": 17.1}}, "ground_state": {"method": "r²SCAN", "program": "our DFT code", "energy_above_hull_meV_per_atom": 0, "magnetic_order": "none"}, "notes_on_the_results": {"notes": ["The remaining notes are on the crystal's structure and ground state.", "The ground state's bands, in r²SCAN, touch or overlap only slightly, and that functional can close a real gap."]}, "run_times": {"this_property": ["Our DFT code, r²SCAN single point with Bader charges (10 atoms, 525 k-points): 7 s on 16 vCPUs (AMD EPYC)."]}}